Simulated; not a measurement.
{"formula": "Sr3Ta6Si4O26", "space_group": "P-62m", "property": "point defect", "of": {"defect": "Ta on Si's site"}, "method": {"name": "HSE06 supercell at one k-point, with the atoms held where r²SCAN left them after a search in PBEsol, and corrected for its size", "program": "VASP 6.6.1, with our DFT code for the band gap and the permittivities, and pydefect 0.10.1 for the correction"}, "notes": ["Charges from +1 to −1 were calculated, in a supercell of 117 atoms whose images lie 11.7 Å apart. There, at one mean-value k-point, away from Γ, VASP relaxed ten defect structures with PBEsol, and then, with r²SCAN, the best at each charge that the defect held. A relaxation stops, often at its first step in the second functional, once it is predicted to gain under 4 meV more in the first or 8 meV in the second, and that gain is counted. One that runs out of steps may have up to 50 meV left. The size correction (after Kumagai and Oba) uses a static permittivity of 30 to 71 by axis.", "Only the nearest neighbours are listed, so longer bonds may be left out.", "A shallow level's depth isn't the hybrid's own, since the model takes its mass and permittivity from the study in r²SCAN. In such a compound of Ta, HSE06's gap may be too wide as well as too narrow, and the levels' depths err with it.", "The remaining notes are on the crystal's structure and ground state.", "In a wide-gap oxide of Ti, V, Nb, Ta, Mo or W, the gap in r²SCAN is typically 0 to 15% below the measured edge of absorption, by our tests."], "caution": "Some of these results are doubtful; see the notes after them.", "structure": {"cell": {"a": 8.932, "c": 7.633}, "sites": [["Sr", "3f", 0.3993, 0, 0], ["Ta", "6i", 0.7616, 0, 0.255], ["Si", "4h", "1/3", "2/3", 0.2891], ["O", "2d", "1/3", "2/3", 0.5], ["O", "3f", 0.7848, 0, 0], ["O", "3g", 0.713, 0, 0.5], ["O", "6i", 0.187, 0, 0.2713], ["O", "12l", 0.1774, 0.6868, 0.2061]], "relaxed_in": "r²SCAN", "starting_structure": "a measured one from the Crystallography Open Database"}, "values": {"host_band_gap_eV": 4.71, "stable_charges": [1, 0], "further_charges_may_be_stable": true, "transition_levels": [{"charges": "+1/0", "above_valence_band_eV": 4.71, "below_conduction_band_eV": 0.0, "kind": "shallow donor"}]}, "ground_state": {"method": "r²SCAN", "program": "our DFT code", "energy_above_hull_meV_per_atom": 5, "magnetic_order": "none"}, "notes_on_the_results": {"notes": ["VASP then ran HSE06 on two of the defect's structures and on the perfect cell, with the atoms held. Those are the states that were stable in r²SCAN or might become so, with any other spin that lay lowest in PBEsol but that neither of the two could hold, and the hybrid hasn't tested any other charge. The valence-band top is the perfect cell's highest level, moved by r²SCAN's step from its k-point to the true top, and the gap of 4.7 eV is HSE06's by our DFT code. These values leave out spin–orbit coupling, which narrows the ground state's gap by 0.04 eV.", "As the Fermi level rises through the gap, the defect's charge goes from +1 to 0. (+1/0) is shallow: no deeper state of its electron was found, and a hydrogen-like model with a calculated band mass of 1.2 free-electron masses binds it by under 0.01 eV. No negative state was found to be stable in the gap (but no starting structure put a second electron into the first one's distortion).", "Counting from the valence-band top, the study from r²SCAN's energies, in the same gap, has (+1/0) at 4.50 eV. That study's energy at a charge of 0 isn't plain r²SCAN's, whose self-interaction tends to spread a carrier. The trapped electron's energy is taken from its orbital, as calculated in the same structure without that carrier.", "At a charge of +1, it has 4 O at 1.84 Å, where Si had 4 O at 1.62 Å.", "At a charge of +1, HSE06 leaves a force of 0.9 eV/Å, net of any in the perfect cell, on an atom, so that state might gain up to some tenths of an eV by relaxing.", "Where Ta has a partly filled d or f shell, its levels are less sure, since its structures and spins come from semilocal functionals, and a hybrid too can misplace such a shell. At a charge of −1 the extra electrons spread widely from each of the search's usual starting structures that settled in PBEsol, whose conduction band lies too low. So four distorted starting structures were relaxed again at a k-point where that band lies 0.17 eV higher. None gave a settled structure with those electrons localised in the gap. A DX centre isn't ruled out."], "on_the_method": {"known_error": "This sort of defect wasn't checked systematically, but donors' levels deeper than 0.1 eV were 0.3 eV from measured ones on average, and anion vacancies' 0.5 eV."}}, "run_times": {"this_property": ["Our DFT code, HSE06 single point (39 atoms, 3×3×3 k-mesh): 2.5 min on 16 vCPUs (AMD EPYC).", "Our DFT code, r²SCAN single point with band energies (39 atoms, 4×4×4 k-mesh, bands at 4 k-points): 16 s on 16 vCPUs (AMD EPYC).", "Our DFT code, r²SCAN DFPT Γ-point phonons, permittivity and Born charges with their ground state (39 atoms, 3×3×3 k-mesh, further k-points of its own for the field's response): 2.7 min on 16 vCPUs (AMD EPYC).", "pydefect, finite-size charge corrections, 14 runs: 2 to 5 s each on 4 vCPUs (AMD EPYC), summing to 41 s.", "Its runs, timed or not, include those on the perfect crystal, and the semilocal search for the defect's structures."]}}